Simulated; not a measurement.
{"formula": "CrBON", "space_group": "Pmc2_1", "property": "relaxed structure and formation energy", "method": {"name": "r²SCAN", "program": "dft", "known_error": "On compounds other than oxides and halides in our tests, it missed measured formation enthalpies by 0.06 eV per atom and volumes by 1.6% on average. Its competing phases and elements may have used any of our builds. Put on one zero, their energies agreed within 0.13 meV per atom in nine of ten, but about one magnetic run in fifty ended in another state."}, "notes": ["A learned potential took the relaxation's first steps, and DFT finished it. No distortion of lower symmetry was looked for, except any that an order of spins or orbitals brings, so the crystal may be unstable against one.", "The hull is built from a list of measured and predicted phases of these elements, in the same method. Most of those were relaxed by a learned potential and then loosely by DFT, which in a few left the potential's cell as it was.", "In our tests the cohesive energies of 22 transition metals missed by 0.4 eV per atom on average, and a compound carries its elements' errors in proportion.", "Its gap is called direct or indirect in the zone of the magnetic cell, which is twice as large as the crystal's primitive cell and folds its bands.", "r²SCAN can choose the wrong magnetic order, or give one to a crystal that really has none."], "caution": "Some of these results are doubtful; see the notes after them.", "structure": {"cell": {"a": 2.653, "b": 5.465, "c": 4.601}, "sites": [["Cr", "2a", 0, 0.1144, 0], ["B", "2b", 0.5, 0.3907, 0.4247], ["O", "2a", 0, 0.255, 0.5251], ["N", "2b", 0.5, 0.3708, 0.0893]], "relaxed_in": "r²SCAN", "before_relaxation": {"source": "a calculated one from the Open Quantum Materials Database", "space_group": "Pmc2_1", "cell": {"a": 2.698, "b": 5.511, "c": 4.806}, "sites": [["Cr", "2a", 0, 0.1631, 0], ["B", "2b", 0.5, 0.3768, 0.4496], ["O", "2a", 0, 0.2225, 0.521], ["N", "2b", 0.5, 0.4028, 0.1321]]}}, "values": {"formation_energy_eV_per_atom": -1.155, "energy_above_hull_meV_per_atom": 549, "cohesive_energy_eV_per_atom": 5.48, "band_gap_eV": 0.8, "gap_is_direct": false, "least_direct_gap_eV": 1.07, "density_g_per_cm3": 4.62, "volume_Å3_per_atom": 8.34, "magnetic_order": "antiferromagnetic", "kind_of_order_is_decided_in_this_method": true, "net_moment_μB_per_formula_unit": 0.0, "dimensions_of_bonding": 3, "is_polar": true, "nearest_neighbours_Å": {"B–N": 1.51, "B–O": 1.59, "Cr–N": 1.97}, "neighbours": {"Cr": "2 N at 1.97 Å, 3 O (1 at 2.02, 1 at 2.32 and 1 at 2.54 Å) and 4 Cr (2 at 2.62 and 2 at 2.65 Å)", "B": "2 N at 1.51 and 1.55 Å and 2 O at 1.59 Å", "O": "2 B at 1.59 Å (113° apart) and 3 Cr (1 at 2.02, 1 at 2.32 and 1 at 2.54 Å)", "N": "2 B at 1.51 and 1.55 Å (116° apart) and 2 Cr at 1.97 Å"}, "shortest_distances_of_other_pairs_Å": {"Cr–B": 2.8}, "lowest_mixture_of_other_formulas": [{"formula": "BN", "space_group": "P6_3/mmc", "share_of_atoms": 0.5, "formation_energy_eV_per_atom": -1.379, "structure_is_from": "the Materials Project"}, {"formula": "Cr2O3", "space_group": "R-3c", "share_of_atoms": 0.417, "formation_energy_eV_per_atom": -2.435, "structure_is_from": "the Materials Project"}, {"formula": "Cr", "share_of_atoms": 0.083}], "energy_above_that_mixture_meV_per_atom": 549}, "notes_on_the_results": {"notes": ["Through its 3 O and 2 N, Cr shares edges with 2 Cr and 2 B, and corners with 4 Cr (Cr–N/O–Cr 84 to 143°) and 6 B. Through its 2 O and 2 N, B shares edges with 2 Cr, and corners with 6 Cr and 4 B (B–N/O–B 113 to 116°).", "The formation energy is relative to antiferromagnetic bcc Cr, α-rhombohedral B, O₂ molecules and N₂ molecules.", "Another structure of this formula, one from OQMD in space group Pmc2_1 too but with its atoms arranged differently, lies 227 meV per atom below the crystal. That structure has a formation energy of −1.382 eV per atom and 8.1 Å³ per atom, and is listed with 8 atoms in its primitive cell. On its own mesh of k-points, that structure's gap is 0.8 eV in r²SCAN (a full calculation may find another magnetic order, and a gap that differs by about 1 eV).", "Without a U, the gap in r²SCAN of a compound with moments on an open d shell can be several times too narrow."]}, "run_times": {"relaxation_and_ground_state": ["The learned potential PET-OMat, first guess at the structure, which DFT may not use (8 atoms): 11 s on 4 vCPUs (Intel Xeon).", "r²SCAN single point, 10 runs (8 atoms): from 10 s (120 k-points, spin-polarised) to 26 s (672 k-points, spin-polarised, light settings) on 4 vCPUs (AMD EPYC), summing to 3.3 min.", "r²SCAN single point, 26 runs (spin-polarised): from 8 s (16 atoms, 300 k-points, light settings) to 45 s (32 atoms, 336 k-points) on 16 vCPUs (AMD EPYC), summing to 6.2 min.", "r²SCAN relaxation, 10 runs (spin-polarised): from 12 s (8 atoms, 540 k-points, 7 steps) to 71 s (32 atoms, 336 k-points, 6 steps) on 16 vCPUs (AMD EPYC), summing to 5.5 min.", "r²SCAN single point with band energies, 2 runs (16 atoms, 294 k-points, spin-polarised): 16 s (bands at 27 k-points) and 27 s (bands at 185 k-points) on 16 vCPUs (AMD EPYC).", "Together these used 3.5 vCPU-hours."]}}